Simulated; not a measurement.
{"formula": "Ba3NdRu2O9", "space_group": "P6_3/m", "property": "magnetic ground state among collinear orders", "method": {"name": "r²SCAN", "program": "our DFT code", "known_error": "On insulators without a U in our tests, it told rightly whether a magnet has a net moment or is an antiferromagnet in 124 of 135, missed measured ordered moments by 0.4 μB on average, and gave an order to 9 of 22 that really have none. Its competing phases and elements may have used any of our builds. Put on one zero, their energies agreed within 0.13 meV per atom in nine of ten, but about one magnetic run in fifty ended in another state."}, "notes": ["The moments are spins alone, and a site's is that within a sphere whose radius is about 0.4 of its atom's shortest bond. That holds only a third to three quarters of a 4d or 5d ion's spin.", "A label such as O1 counts that element's sites, in the structure's order.", "Nd is calculated as trivalent, with its 4f electrons held in the core, so their moment and levels are left out. Its PAW file is pslibrary's, regenerated with an added f projector that was set by agreement with VASP."], "caution": "Some of these results are doubtful; see the notes after them.", "values": {"magnetic_order_without_4f_moments": "antiferromagnetic", "kind_of_order_is_decided_in_this_method": true, "net_moment_without_4f_moments_μB_per_formula_unit": 0.0, "site_moments_without_4f_moments_μB": {"Ru": [1.35, -1.35], "O1": [0.09, -0.09], "O2": [0.11, -0.11]}, "list_of_orders": [{"order": "the ground state's order (spins opposed in none of the Ru–Ru pairs at 2.56 Å, 2/3 at 5.95 Å and 2/3 at 5.98 Å)", "energy_meV_per_magnetic_atom": -16.0}, {"order": "spins opposed in none of the Ru–Ru pairs at 2.56 Å, none at 5.95 Å and all at 5.98 Å", "energy_meV_per_magnetic_atom": -15.1}, {"order": "spins opposed in none of the Ru–Ru pairs at 2.56 Å, 2/3 at 5.95 Å and 1/3 at 5.98 Å", "energy_meV_per_magnetic_atom": -11.1}, {"order": "parallel spins", "energy_meV_per_magnetic_atom": 0}, {"order": "spins opposed in all of the Ru–Ru pairs at 2.56 Å, none at 5.95 Å and none at 5.98 Å", "energy_meV_per_magnetic_atom": 74}]}, "structure": {"cell": {"a": 5.962, "c": 14.855}, "sites": [["Ba", "2a", 0, 0, 0.25], ["Ba", "4f", "1/3", "2/3", 0.1068], ["Nd", "2b", 0, 0, 0], ["Ru", "4f", "1/3", "2/3", 0.664], ["O", "6h", 0.4928, 0.0224, 0.25], ["O", "12i", 0.1574, 0.3558, 0.5936]], "relaxed_in": "r²SCAN", "starting_structure": "a measured one from the Crystallography Open Database"}, "ground_state": {"method": "r²SCAN", "program": "our DFT code", "energy_above_hull_meV_per_atom": 0}, "notes_on_the_results": {"notes": ["By their coarse meshes of k-points, the list's energies can be several meV off.", "The crystal's relaxation began in space group C2/c with 30 atoms in the primitive cell, and ended within 0.03 Å of the higher symmetry of space group P6_3/m.", "Spins are parallel out to 2.56 Å, and opposed in 2/3 of the Ru–Ru pairs at 5.96 Å and in 2/3 at 6.49 Å. The spins form alternating (2 −1 0) layers, 3.0 Å apart.", "This is the lowest state found from ten collinear starts. The list's distances and energies, per Ru, are from rougher runs with fewer k-points, on the structure relaxed from parallel spins. With the two compared states relaxed and with the full k-points, this state lies 17.7 meV per Ru below parallel spins. The list leaves out further states, from +50 up. In the list, the state at +74 is a metal.", "Without a U, the gap in r²SCAN of a compound with moments on an open d shell can be several times too narrow.", "The ground state leaves out spin–orbit coupling, which is strong on Ru, and can change or remove the moments, and with them the order and any gap."]}}